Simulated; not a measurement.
{"formula": "Mg4Se3S", "space_group": "Pm-3m", "property": "lattice thermal conductivity", "of": {"temperature_K": 300}, "method": {"name": "the phonons' Boltzmann equation with three-phonon, four-phonon and isotope scattering, and wave-like tunnelling between branches, on forces from r²SCAN", "program": "The DFT code, phono3py 4.13 and FourPhonon 1.3, with our own scripts for the force constants", "known_error": "In our test of r²SCAN near 300 K on 7 crystals with such strongly damped phonons, it was typically a factor of 1.4 from the measured value, and mostly too low."}, "notes": ["Se and S are ordered here on sites with like surroundings, over which a real sample may mix them at random. The conductivity is the ordered model's. Scattering by disorder is left out, so the disordered alloy's may be several times lower, above all where it mixes unlike masses.", "The conductivity is a mean over directions, for the perfect lattice as it is at 0 K, whether or not that survives to this temperature.", "The force constants were fitted to the forces in 62 randomly displaced supercells, with Born charges found by perturbation theory with r²SCAN.", "The strongest bonds set the cubic forces' share, which says little of a loosely held atom.", "The carriers' medians are weighted by the heat that each mode carries, and that of the free path needn't be the product of the other two. These medians follow whichever modes still carry the heat, so more scattering can raise them.", "Branches are counted from the lowest at each wavevector.", "The phonons' mesh has 1,331 wavevectors, and a listed mode's share of the heat is that of all its equivalent wavevectors together. The modes nearest Γ also stand for the longer waves that the mesh misses, so their shares, and those of the lowest frequencies, depend on the mesh. The four-phonon rates are sampled at random, so the lifetime and share of a mode that is scattered mostly that way can be far off.", "Tunnelling between branches is in the conductivity, and is left out of the shares of the heat and of the medians.", "The grains' walls are taken to scatter every phonon.", "An element's sites are numbered in the order in which the structure lists them.", "Wavevectors q are in the reciprocal axes of the conventional cell.", "The remaining notes are on the crystal's structure and ground state.", "The gap in r²SCAN is typically 20 to 30% too narrow, by our tests."], "caution": "Some of these results are doubtful; see the notes after them.", "structure": {"cell": {"a": 5.41}, "sites": [["Mg", "1a", 0, 0, 0], ["Mg", "3c", 0, 0.5, 0.5], ["Se", "3d", 0.5, 0, 0], ["S", "1b", 0.5, 0.5, 0.5]], "relaxed_in": "r²SCAN", "starting_structure": "a calculated one from the Alexandria database"}, "values": {"conductivity_W_per_m_K": 8.3, "isotopically_pure_conductivity_W_per_m_K": 8.4, "conductivity_in_100_nm_grains_W_per_m_K": 3.1, "frequency_below_which_heat_is_carried_in_100_nm_grains_cm-1": {"50%": 71, "90%": 219}, "percent_of_heat_by_the_lowest_three_branches_in_100_nm_grains": 69, "lattice_thermal_diffusivity_mm2_per_s": 4.2, "isochoric_heat_capacity_MJ_per_m3_K": 1.96, "heat_carriers": {"median_free_path_nm": 430, "median_speed_km_per_s": 3.3, "median_lifetime_ps": 160, "percent_of_heat_capacity_that_carries_half_the_heat": 0.2}, "frequency_below_which_heat_is_carried_cm-1": {"50%": 43, "90%": 111}, "percent_of_heat_by_frequency_cm-1": {"0 to 20": 24, "20 to 40": 22, "40 to 60": 31, "60 to 80": 7, "80 to 100": 4, "100 to 120": 2, "120 to 140": 2, "140 to 160": 2, "160 to 180": 1, "over 180": 4}, "percent_of_heat_by_branch": {"1": 27, "2": 52, "3": 10, "4": 1, "5": 0, "6": 0, "7 to 24": 10}, "modes_that_carry_the_most_heat": [{"branch": 2, "at": "q = (2/11, 1/11, 0)", "equivalent_wavevectors": 24, "frequency_cm-1": 43, "speed_km_per_s": 3.2, "lifetime_ps": 170, "percent_of_heat": 12.9}, {"branch": 2, "at": "q = (1/11, 1/11, 0)", "equivalent_wavevectors": 12, "frequency_cm-1": 28, "speed_km_per_s": 3.5, "lifetime_ps": 220, "percent_of_heat": 12.5}, {"branch": 2, "at": "q = (1/11, 0, 0)", "equivalent_wavevectors": 6, "frequency_cm-1": 20, "speed_km_per_s": 3.5, "lifetime_ps": 360, "percent_of_heat": 11.9}, {"branch": 1, "at": "q = (1/11, 0, 0)", "equivalent_wavevectors": 6, "frequency_cm-1": 20, "speed_km_per_s": 3.5, "lifetime_ps": 360, "percent_of_heat": 11.9}, {"branch": 1, "at": "q = (2/11, 0, 0)", "equivalent_wavevectors": 6, "frequency_cm-1": 38, "speed_km_per_s": 3.1, "lifetime_ps": 190, "percent_of_heat": 3.6}, {"branch": 2, "at": "q = (2/11, 0, 0)", "equivalent_wavevectors": 6, "frequency_cm-1": 38, "speed_km_per_s": 3.1, "lifetime_ps": 190, "percent_of_heat": 3.6}, {"branch": 3, "at": "q = (1/11, 1/11, 0)", "equivalent_wavevectors": 12, "frequency_cm-1": 46, "speed_km_per_s": 5.6, "lifetime_ps": 24, "percent_of_heat": 3.5}, {"branch": 2, "at": "q = (2/11, 2/11, 0)", "equivalent_wavevectors": 12, "frequency_cm-1": 55, "speed_km_per_s": 3.2, "lifetime_ps": 98, "percent_of_heat": 3.4}], "heat_capacity_weighted_anharmonic_linewidth_percent_of_frequency": 6.3, "that_linewidth_without_four_phonon_scattering_percent": 3.3, "cubic_forces_at_classical_thermal_displacements_percent_of_harmonic": 18, "four_phonon_percent_of_heat_carrying_phonons_scattering": 17, "tunnelling_percent_of_conductivity": 4}, "ground_state": {"method": "r²SCAN", "program": "dft", "energy_above_hull_meV_per_atom": 24, "magnetic_order": "none"}, "notes_on_the_results": {"notes": ["The conductivity would be 25% higher without four-phonon scattering, and 1% higher in the relaxation-time approximation.", "Our own correction for the longest sound waves, which phono3py's mesh samples poorly, gives 18% of the conductivity.", "Tunnelling isn't calculated again for the mean values without four-phonon scattering, with one isotope of each element and in grains, but is held at 0.32 W/(m K).", "By the fitted force constants, the lowest optical mode at Γ is 93 cm⁻¹, with 74% of its kinetic energy on Se and 26% on Mg (26% on Mg2); and the lowest mode of the waves that double the cell, at X, is 78 cm⁻¹, moving the atoms mostly across the wavevector, with 76% of its kinetic energy on Se and 24% on Mg (13% on Mg1 and 11% on Mg2).", "At 300 K its phonons are strongly damped. Heat then also shifts their frequencies, which is left out, and can change the value by a third or more.", "A separate calculation of its harmonic spectrum, by frozen waves, found no imaginary mode at its own wavevectors.", "The remaining notes are on the crystal's structure and ground state.", "Another structure of this formula, one from Alexandria in space group Pmn2_1, lies 16 meV per atom below the crystal."]}, "run_times": {"this_property": ["Drawing of randomly displaced supercells: 1 s on 4 vCPUs (Intel Xeon).", "r²SCAN single point, 36 runs: from 9 s (40 atoms, 9 k-points) to 24 s (40 atoms, 12 k-points) on 16 vCPUs (AMD EPYC), summing to 8.0 min.", "r²SCAN single point, 30 runs: from 15 s (24 atoms, 18 k-points) to 35 s (32 atoms, 12 k-points) on 4 vCPUs (AMD EPYC), summing to 12 min.", "r²SCAN DFPT permittivity and Born charges with their ground state (8 atoms, 5×5×5 k-mesh, further k-points of its own for the field's response): 18 s on 4 vCPUs (AMD EPYC).", "phono3py and FourPhonon, phonon Boltzmann transport with three-phonon scattering and randomly sampled four-phonon processes, after a fit of force constants to given forces (8 atoms, 1,331 three-phonon q-points): 70 s on 16 vCPUs (AMD EPYC).", "Together these used 3.3 vCPU-hours."]}}